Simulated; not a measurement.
{"formula": "TiVGa", "space_group": "P4/nmm", "property": "optical response and colour of a metal", "method": {"name": "r²SCAN", "program": "dft", "known_error": "In our tests on 21 metals, its reflectance near 633 nm missed the measured one by 4 percentage points in the median, but by 19 to 28 in copper, TiN and AuAl₂, and in an earlier test by 38 in VN."}, "notes": ["The spectrum is that of independent particles, without local fields or spin–orbit coupling. The free electrons' damping isn't calculated, but taken as 0.1 eV. The transitions between bands are smeared by 0.1 eV, and their lifetimes, which would smooth peaks and dips, are left out.", "A reflectance is a flat surface's at normal incidence, and the colour is that of its mirror reflection in daylight. They and ε are means over polarisations. The film is free-standing and has that mean ε, and the sunlight is AM1.5G. The sphere is far smaller than the wavelength, and a value for a range is a mean over photon energy.", "The lowest plasmon is taken as the first energy at which ε₁ rises through zero with an ε₂ under 2, or under 5 if that zero is sharp. The strongest peak of energy loss can lie far higher. Over 8 eV ε₁ often grazes zero, so the plasmon can be many eV wide, and another zero could have counted. Its energy hasn't been tested against measurement."], "values": {"unscreened_plasma_energy_of_free_electrons_eV": 3.55, "least_unscreened_plasma_energy_over_polarisations_eV": 1.99, "polarisation_of_plasmon_and_onset": "across c", "lowest_plasmon_eV": 18.14, "interband_onset_eV": null, "reflectance_percent": {"450 nm": 51, "550 nm": 55, "633 nm": 57, "650 nm": 57}, "permittivity_at_633_nm": {"ε1": 3.0, "ε2": 28}, "interband_ε2": {"0.5 eV": 19, "0.75 eV": 30, "1 eV": 34, "1.25 eV": 34, "1.5 eV": 31, "2 eV": 27, "3 eV": 17, "5 eV": 8.6}, "colour_CIELAB": {"L*": 79, "a*": 0, "b*": 4, "C*": 4}, "sunlight_absorbed_by_an_opaque_piece_percent": 44, "daylight_through_a_10_nm_film_percent": 19, "width_of_hyperbolic_range_eV": 0.01, "absorption_of_a_small_sphere_in_water_um2_per_um3": {"400 to 700 nm": 12, "700 to 1350 nm": 3.8}, "mean_interband_ε2_from_800_to_2500_nm": 30}, "structure": {"origin_choice": 2, "cell": {"a": 3.124, "c": 9.182}, "sites": [["Ti", "2c", 0.25, 0.25, 0.0934], ["V", "2c", 0.25, 0.25, 0.4327], ["Ga", "2c", 0.25, 0.25, 0.726]], "relaxed_in": "r²SCAN", "starting_structure": "a calculated one from the Alexandria database"}, "ground_state": {"method": "r²SCAN", "program": "dft", "energy_above_hull_meV_per_atom": 99, "magnetic_order": "none"}, "notes_on_the_results": {"notes": ["The free electrons' plasma energy is 3.55 eV (4.1 across c and 2.0 along c). The plasmon is given for light polarised across c, where the crystal conducts best. That polarisation's ε₁ first rises through zero at 0.63 eV, but with an ε₂ of 27 that is too damped to count as a plasmon. The lowest zero that is sharp, or has little loss, is the plasmon at 18.14 eV.", "Up to 8 eV, the mean ε₂ of the transitions between bands has a local peak of 35 at 1.1 eV. For light polarised across c, the ε₂ of the transitions between bands is already over 1 at 0.3 eV, the lowest energy that is looked at, so no onset is given. A clear window, in which it stays under 1 just above the plasmon, is looked for only where the plasmon lies under 5 eV.", "At 633 nm, depending on the polarisation, it reflects 59% across c and 54% along c, a contrast of 5 points.", "The absorption of a small sphere of it in water has no strong, clear peak between 0.5 and 5 eV, but rises to 57 μm² per μm³ by 5 eV. The sphere's plasmon needs ε₁ near −3.5 and a small ε₂.", "From 2.05 eV to 2.93 eV, ε₁ is negative for one polarisation and positive for another, and that is the widest of several such stretches. But to count as hyperbolic it has to be larger in size than ε₂ in both, and no such range is 0.05 eV wide. Within that stretch it comes nearest at 2.56 eV, where ε is −2.7 + 18i across c and 7.9 + 19i along c."]}, "run_times": {"this_property": ["r²SCAN single point with independent-particle optics (6 atoms, 726 k-points, 363-point k-mesh for the optics, 87 bands, k·p interpolation between the k-points): 41 s on 4 vCPUs (AMD EPYC)."]}}